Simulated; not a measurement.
{"formula": "PrB6", "space_group": "Pm-3m", "property": "optical response and colour of a metal", "method": {"name": "r²SCAN", "program": "our DFT code", "known_error": "In our tests on 21 metals, its reflectance near 633 nm missed the measured one by 4 percentage points in the median, but by 19 to 28 in copper, TiN and AuAl₂, and in an earlier test by 38 in VN."}, "notes": ["The spectrum is that of independent particles, without local fields or spin–orbit coupling. The free electrons' damping isn't calculated, but taken as 0.1 eV. The transitions between bands are smeared by 0.1 eV, and their lifetimes, which would smooth peaks and dips, are left out.", "A reflectance is a flat surface's at normal incidence, and the colour is that of its mirror reflection in daylight. They and ε are means over polarisations. The film is free-standing and has that mean ε, and the sunlight is AM1.5G. The sphere is far smaller than the wavelength, and a value for a range is a mean over photon energy. The dip is the lowest clear local minimum from 390 to 750 nm, and its place is only rough.", "The 4f electrons of Pr are held in the core, so every transition from or to them is missing.", "The lowest plasmon is taken as the first energy at which ε₁ rises through zero with an ε₂ under 2, or under 5 if that zero is sharp. The strongest peak of energy loss can lie far higher.", "The remaining notes are on the crystal's structure and ground state.", "Pr is calculated as trivalent, with its 4f electrons held in the core, so their moment and levels are left out. Its PAW file is pslibrary's, regenerated with an added f projector that was set by agreement with VASP."], "structure": {"cell": {"a": 4.141}, "sites": [["Pr", "1a", 0, 0, 0], ["B", "6f", 0.2001, 0.5, 0.5]], "relaxed_in": "r²SCAN", "starting_structure": "a measured one from the Crystallography Open Database"}, "values": {"unscreened_plasma_energy_of_free_electrons_eV": 5.93, "lowest_plasmon_eV": 1.97, "interband_onset_eV": null, "width_of_clear_window_above_plasmon_eV": 0.3, "reflectance_percent": {"450 nm": 25, "550 nm": 10, "633 nm": 21, "650 nm": 41}, "permittivity_at_633_nm": {"ε1": -0.16, "ε2": 1.0}, "dip_in_reflectance": {"wavelength_nm": 600, "reflectance_percent": 4}, "interband_ε2": {"0.5 eV": 9.0, "0.75 eV": 2.3, "1 eV": 0.88, "1.25 eV": 0.5, "1.5 eV": 0.52, "2 eV": 0.56, "3 eV": 5.2, "5 eV": 9.1}, "plasmonic_quality_−ε1/ε2_at_633_nm": 0.16, "colour_CIELAB": {"L*": 41, "a*": 15, "b*": -27, "C*": 31}, "sunlight_absorbed_by_an_opaque_piece_percent": 41, "daylight_through_a_10_nm_film_percent": 85, "absorption_of_a_small_sphere_in_water_um2_per_um3": {"400 to 700 nm": 14, "700 to 1350 nm": 24}, "mean_interband_ε2_from_800_to_2500_nm": 1.8}, "ground_state": {"method": "r²SCAN", "program": "our DFT code", "energy_above_hull_meV_per_atom": 0, "magnetic_order_without_4f_moments": "none"}, "notes_on_the_results": {"notes": ["With the transitions between bands, the lowest plasmon lies at 1.97 eV, where the mean ε₁ rises through zero and ε₂, with the free electrons' part, is 1.0.", "Up to 8 eV, the mean ε₂ of the transitions between bands has local peaks of 9.9 at 3.5 eV and 9.6 at 6.2 eV. It is already over 1 at 0.3 eV, the lowest energy that is looked at, so no onset is given. But it falls under 1 higher up. Counting only energies below 5 eV, it stays there longest from 0.97 eV, and that stretch ends at 2.27 eV. It stays under 1 from the plasmon up to 2.27 eV, which is a clear window of 0.30 eV.", "Between 0.5 and 5 eV, a small sphere of it in water absorbs with its most prominent peak at 1.74 eV, where its cross-section for each volume is 151 μm² per μm³ and ε is −3.4 + 1.2i. The sphere's plasmon needs ε₁ near −3.5 and a small ε₂."]}, "run_times": {"this_property": ["Our DFT code, r²SCAN single point with independent-particle optics (7 atoms, 864 k-points, 30 empty bands): 37 s on 4 vCPUs (AMD EPYC)."]}}